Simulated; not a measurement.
{"material": "amorphous Dy₀.₈Zr₀.₂O₁.₆ on GaN", "family": "amorphous insulators on GaN and silicon carbide", "design": {"channel": "GaN", "host": "Dy", "guest": "Zr", "share": 0.2, "nitrogen": 0}, "what": "band alignment of amorphous Dy₀.₈Zr₀.₂O₁.₆ on GaN(0001)", "method": "The line-up is the mean of 10 stacks in r²SCAN, and the insulator's edges are the median of 6 vibrating cells in dielectric-dependent PBE0. All were quenched with the learned potential PET-MAD. The channel's edges are HSE06's, with spin–orbit coupling. The code is our DFT code, but for the channel's lattice and spin–orbit shift and the permittivity, which are VASP's. The interfaces are abrupt, with no interlayer. A stack has a gap if r²SCAN gives it over 0.3 eV at its one k-point. The others are averaged in, and the barriers are unsound if they are the majority. The optical permittivity is from r²SCAN in VASP.", "check_against_measurements": {"summary": "Barriers for holes were compared with 18 photoemission values from three groups, mostly of simple oxides on GaN. A change of insulator within one group's values was 0.63 eV off, against 1.03 eV for predicting no change, but among the metal oxides alone it was hardly better than predicting no change. Barriers for electrons failed the same check (1.6 eV off, no better than no change), and oxynitrides, the interface's own dipole and the other properties are unchecked.", "properties": {"barrier for holes": {"bar": "missed, with an error in a change of 0.63 eV, where 0.5 was allowed and predicting no change gives 1.03", "least_change_taken_as_resolved": "0.65 eV"}}, "failed": {"barrier for electrons": "an error in a change of 1.63 eV, against a bar of 0.50 and 1.60 for predicting no change"}}, "known_limit": "Against 12 measured cases on GaN and SiC, ten of this method's conduction edges were within about 0.8 eV, as often high as low. MgO's was about 3 eV too low, and that of an oxide of Al and Ti 1.5 eV too high. So a change in the barrier for electrons between insulators was no better than predicting none. Where our DFT code holds a lanthanide's 4f shell in the core, it uses pslibrary's PAW files with an added f projector. That projector was set by agreement with VASP, so a repeat in VASP isn't wholly independent.", "caveats": ["The learned potential treated Dy as Y. DFT has Dy with its 4f shell in the core, so the edges leave out any 4f levels.", "By our own rule, a cell is partly crystallised if its cations' strongest Bragg peak is over half a perfect crystal's. Glassy ones have 0.15 to 0.4 of it, and some lie between.", "The hybrid's gaps of these glasses can miss those of real films by about 2 eV either way. Silica's is 9.9 eV against a measured 8.9 (Afanas'ev and Stesmans, 2000), and MgO's barriers on GaN are 2.3 eV for holes and 0.1 for electrons, against a measured 1.2 and 2.8 (Supardan and colleagues, 2019)."], "percent_of_stacks_with_a_gap": 100.0, "channel_gap_ev": 3.154, "values": {"electron_barrier_ev": 1.529, "hole_barrier_ev": 1.181, "insulator_gap_ev": 5.864, "density_g_cm3": 7.781, "optical_permittivity": 4.017}, "standard_errors_of_sampling": {"electron_barrier_ev": 0.159, "hole_barrier_ev": 0.119, "insulator_gap_ev": 0.098, "density_g_cm3": 0.05, "optical_permittivity": 0.026}, "partly_crystallised_but_counted_with_the_rest": {"stacks": "3 of 10", "cells_of_the_glass": "2 of 6"}, "definitions": "The barrier for holes is the channel's valence edge less the insulator's, and that for electrons is the insulator's conduction edge less the channel's. By our own rule, the glass's valence edge passes over one filled level for every 20 anions, which in oxides usually puts it 0.2 to 0.7 eV under the highest, and with nitrogen can put it further. Its conduction edge passes over up to as many empty levels that are spread over fewer than ten atoms.", "run_times": ["r²SCAN and HSE06 on the channel's crystal in our DFT code (4 atoms): 11 s on 16 vCPUs (Intel Xeon).", "melt, quench and vibrations of the glass with PET-MAD, 6 runs (104 atoms): 1,072 to 2,290 s each on 4 vCPUs (AMD EPYC, Intel Xeon).", "r²SCAN relaxation of the glass in our DFT code, 6 runs (104 atoms): 164 to 837 s each on 16 vCPUs (Intel Xeon).", "levels of the glass in our DFT code, once with HSE06 and twice with dielectric-dependent PBE0, 6 runs (104 atoms): 377 to 529 s each on 16 vCPUs (Intel Xeon).", "melt and quench of the insulator on the channel with PET-MAD, 10 runs (281 atoms): 565 to 1,528 s each on 16 vCPUs (AMD EPYC, Intel Xeon).", "r²SCAN relaxation of the stack in our DFT code, 10 runs (371 atoms): 270 to 709 s each on 16 vCPUs (AMD EPYC, Intel Xeon)."]}